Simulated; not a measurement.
{"formula": "Pb4Fe3O8Br", "space_group": "P4/mmm", "property": "dielectric response", "method": {"name": "r²SCAN+U (U = 2.5 eV on Fe) finite displacements for the vibrations and the Born charges, by forces and Berry phases, and HSE06 perturbation theory for the electronic permittivity, at 0 K, in its magnetic order", "program": "dft", "known_error": "In our tests of this method on magnetic insulators in which HSE06 gave a value, most of them with a U, the electronic permittivity was typically 5% from the measured one (12 crystals, whose mean errors reached 10%), and the static one typically 7% (15, many measured at room temperature, whose mean errors reached 21%)."}, "notes": ["Perturbation theory here doesn't take r²SCAN with spin, so the electronic permittivity is HSE06's, on the same structure.", "The indices and the reflectance, at normal incidence, hold well below the gap and above the vibrations, and the polarisability is by Clausius and Mossotti's relation. A single permittivity is a mean over directions, and the single index and the reflectance follow from the mean electronic permittivity. The principal indices are listed lowest first, and the birefringence is their spread.", "Tensors have x along a and y in the plane of a and b, and a Born tensor is that of the atom at its site's listed position, with a row for each direction of the field. An element's sites are numbered in the structure's order.", "The listed frequencies are harmonic, at Γ and transverse, with each degenerate set given once, and a negative one is imaginary. Stability away from Γ wasn't calculated.", "The values leave out spin–orbit coupling.", "The remaining notes are on the crystal's structure and ground state.", "In our tests on oxides, the gap in r²SCAN with a U missed measured ones by 0.5 eV on average, and was about as often too wide as too narrow.", "With spin–orbit coupling a gap in r²SCAN+U is usually too narrow, so it needn't be nearer the real one than the gap without.", "r²SCAN+U can choose the wrong magnetic order, or give one to a crystal that really has none."], "caution": "The crystal's structure or ground state is in some doubt; see the notes after the results.", "structure": {"cell": {"a": 3.933, "c": 15.661}, "sites": [["Pb", "2g", 0, 0, 0.1131], ["Pb", "2g", 0, 0, 0.3704], ["Fe", "1c", 0.5, 0.5, 0], ["Fe", "2h", 0.5, 0.5, 0.2499], ["O", "2f", 0, 0.5, 0], ["O", "2h", 0.5, 0.5, 0.1311], ["O", "4i", 0, 0.5, 0.2811], ["Br", "1d", 0.5, 0.5, 0.5]], "relaxed_in": "r²SCAN+U (U = 2.5 eV on Fe)", "starting_structure": "a calculated one from the Materials Cloud three-dimensional crystals database, as copied in the data set Massive Atomic Diversity"}, "values": {"static_permittivity": null, "electronic_permittivity": 6.18, "ionic_permittivity": null, "refractive_index": 2.49, "principal_refractive_indices": [2.456, 2.5, 2.5], "birefringence": 0.043, "reflectance_below_the_gap": 0.182, "electronic_polarisability_Å3_per_formula_unit": 36.6, "static_permittivity_tensor": null, "electronic_permittivity_tensor": [[6.25, 0, 0], [0, 6.25, 0], [0, 0, 6.03]], "born_charges_e": [{"site": "Pb1", "mean": 3.71, "tensor": [[4.02, 0, 0], [0, 4.02, 0], [0, 0, 3.1]]}, {"site": "Pb2", "mean": 3.48, "tensor": [[3.4, 0, 0], [0, 3.4, 0], [0, 0, 3.63]]}, {"site": "Fe1", "mean": 3.9, "tensor": [[4.14, 0, 0], [0, 4.14, 0], [0, 0, 3.41]]}, {"site": "Fe2", "mean": 3.52, "tensor": [[3.77, 0, 0], [0, 3.77, 0], [0, 0, 3.01]]}, {"site": "O1", "mean": -3.06, "tensor": [[-3.58, 0, 0], [0, -3.25, 0], [0, 0, -2.34]]}, {"site": "O2", "mean": -2.73, "tensor": [[-2.48, 0, 0], [0, -2.48, 0], [0, 0, -3.25]]}, {"site": "O3", "mean": -2.91, "tensor": [[-3.33, 0, 0], [0, -3.11, 0], [0, 0, -2.28]]}, {"site": "Br", "mean": -2.09, "tensor": [[-1.85, 0, 0], [0, -1.85, 0], [0, 0, -2.58]]}], "infrared_active_frequencies_cm-1": [-81, 51, 58, 80, 101, 146, 147, 218, 236, 243, 281, 336, 443, 474, 591, 657], "permittivity_that_each_adds": null, "other_optical_frequencies_cm-1": [-29, 41, 73, 116, 135, 208, 222, 223, 270, 270, 282, 444, 474, 691], "highest_polar_longitudinal_frequency_cm-1": 695}, "ground_state": {"method": "r²SCAN+U", "program": "dft", "energy_above_hull_meV_per_atom": 22, "magnetic_order": "antiferromagnetic"}, "notes_on_the_results": {"notes": ["The static permittivity is too unsure to count as a result. A vibration at Γ is imaginary, at 81i cm⁻¹, so in r²SCAN+U the crystal would distort, unless zero-point motion or heat holds it. The ions' response holds only at a minimum. Moving the atoms along the vibration at 81i cm⁻¹ would lower the space group to Amm2 or Pmm2, or further, depending on how its components are combined. From the electrons and the real vibrations alone, the static permittivity would be 27.8 in the plane of a and b and 37.4 along c, with a mean of 31.0. That leaves out a polar vibration that came out imaginary or at zero, so a real crystal's value may be far higher for a field along that vibration's dipole.", "The lowest optical vibration's kinetic energy is 50% O and 43% Pb, and the highest one's 87% O and 13% Fe.", "By site, the lowest vibration's kinetic energy is 41% Pb1, 25% O1 and 22% O2.", "The structure's symmetry forbids piezoelectricity.", "For comparison, the crystal was relaxed again and calculated wholly in PBEsol, with a U of 3.5 eV on Fe. Its volume there is 2.1% smaller. Its gap on the k-mesh is then 1.67 eV. That gives a mean electronic permittivity of 7.92 and no firm static one, with the lowest vibration at 72i cm⁻¹. That relaxation, and any run in PBEsol with phonons or Berry phases, count in this record's times, but not in its values.", "The remaining notes are on the crystal's structure and ground state.", "In rougher runs, whose k-points may differ, another magnetic order lies only 0.1 meV per Fe above the one that is given, and has a gap in r²SCAN+U that is about 0.3 eV narrower.", "The ground state's band edges weren't searched for again with spin–orbit coupling, so its gap with that may be too wide."]}, "run_times": {"this_property": ["r²SCAN+U finite-difference Γ-point phonons with their ground state (32 atoms, 49 k-points, spin-polarised): 10 min on 16 vCPUs (AMD EPYC).", "r²SCAN+U single point with Berry-phase polarisation, 22 runs (32 atoms, 6×6×6 k-mesh, spin-polarised): 44 s to 7.2 min each on 16 vCPUs, summing to 63 min.", "HSE06 single point (32 atoms, 25 k-points, spin-polarised): 3.0 min on 16 vCPUs (Intel Xeon).", "HSE06 DFPT permittivity and Born charges with their ground state (32 atoms, 25 k-points, further k-points of its own for the field's response, spin-polarised): 26 min on 32 vCPUs (Intel Xeon).", "PBEsol+U single point (32 atoms, 25 k-points, spin-polarised): 18 s on 4 vCPUs (AMD EPYC).", "PBEsol+U relaxation, 2 runs (32 atoms, spin-polarised): 16 s (25 k-points, 8 steps) and 19 s (100 k-points, 2 steps) on 16 vCPUs (AMD EPYC).", "PBEsol+U single point with band energies, 2 runs (32 atoms, 100 k-points, spin-polarised): 16 s (bands at 10 k-points) and 24 s (bands at 29 k-points) on 16 vCPUs (AMD EPYC).", "PBEsol+U DFPT Γ-point phonons, permittivity and Born charges with their ground state (32 atoms, 49 k-points, further k-points of its own for the field's response, spin-polarised): 11 min on 16 vCPUs (Intel Xeon).", "Together these used 38 vCPU-hours."]}}